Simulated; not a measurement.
{"formula": "Sr2CoAuN", "space_group": "P4/mmm", "property": "surface energy and work function", "of": {"face": "(0 0 1)", "terminations": ["Sr2N, with CoAu at 1.79 Å beneath it as cut", "CoAu, with Sr2N at 1.79 Å beneath it as cut"]}, "method": {"name": "r²SCAN on a slab", "program": "dft", "known_error": "In our r²SCAN tests on four faces of Fe and Ni, work functions were 0.25 to 1.0 eV too low, and Fe's mean surface energy matched measurement; other magnets' are untested."}, "notes": ["The slab was started in the crystal's magnetic order, and no other was tried at the face.", "The surface stress is rough: in our test on one face of a metal, it went from 0.8 to 1.9 N/m with the mesh and the thickness.", "The moments are sizes, for each element's outermost atoms, however deep those lie. Each is within a sphere whose radius is about 0.4 of its atom's shortest bond, so a change in that bond at the face changes the value by that alone.", "The cut breaks 13.7 Sr–Au (3.24 Å), 13.7 Sr–Co (3.24 Å), 3.4 Au–Au (3.57 Å) and 3.4 Co–N (1.79 Å) bonds per nm², for the two new faces together.", "The slab's two sides differ, so its energy and stress are their means, and any pair of numbers is in the order of the terminations.", "The slab is bare and stoichiometric. A learned potential (PET-OMat) chose its cut and starting positions, from which r²SCAN relaxed it, with its middle held. A reconstruction may have been missed, and no other thickness was tried.", "The values leave out spin–orbit coupling.", "The remaining notes are on the crystal's structure and ground state.", "r²SCAN can give a metal moments that are too large, or that the real one lacks, and can choose the wrong order."], "caution": "Some of these results are doubtful; see the notes after them.", "values": {"mean_surface_energy_J_per_m2": 1.11, "work_function_eV": [2.6, 4.03], "mean_tensile_surface_stress_averaged_over_directions_N_per_m": 1.1, "outer_atoms_move_out_from_slab_middle_A": [{"Sr": 0.17, "N": -0.04}, {"Co": -0.13, "Au": {"least": 0.09, "greatest": 0.82}}], "moment_within_spheres_of_topmost_atoms_μB": [{"Co": 1.41}, {"Co": 1.65}], "their_moment_within_spheres_in_the_crystal_μB": [{"Co": 1.29}, {"Co": 1.29}]}, "structure": {"cell": {"a": 5.404, "c": 3.571}, "sites": [["Sr", "2e", 0, 0.5, 0.5], ["Co", "1a", 0, 0, 0], ["Au", "1c", 0.5, 0.5, 0], ["N", "1b", 0, 0, 0.5]], "relaxed_in": "r²SCAN", "starting_structure": "a calculated one from the Open Quantum Materials Database", "slab": {"atoms": 40, "thickness_A": 14.3, "surface_cell": {"a": 7.64, "b": 7.64, "gamma": 90.0}}}, "ground_state": {"method": "r²SCAN", "program": "dft", "energy_above_hull_meV_per_atom": 35, "magnetic_order": "antiferromagnetic"}, "notes_on_the_results": {"notes": ["Relaxing forms new Au–Au bonds of 3.03 Å in place of severed ones, and doubles the face's cell.", "It moves Au atoms by up to 2.0 Å, so the values are of a face that has rearranged, and may no longer end as it was cut.", "Another cut of this face gives 1.11 J/m²."]}, "run_times": {"this_property": ["The learned potential PET-OMat, first guess at the structure, which DFT may not use (10 atoms): 10 s on 4 vCPUs (Intel Xeon).", "The learned potential PET-OMat, screening and relaxations of candidate slabs, 3 runs (at most 96 atoms): from 55 s (1 face) to 5.2 min (12 faces) on 16 vCPUs (AMD EPYC), summing to 7.9 min.", "r²SCAN relaxation in a fixed cell, 4 runs (spin-polarised, cell with vacuum): from 59 s (20 atoms, 42 k-points, 4 steps) to 8.4 min (40 atoms, 25 k-points, 7 steps) on 16 vCPUs (Intel Xeon), summing to 18 min.", "r²SCAN single point, 8 runs (spin-polarised): from 26 s (10 atoms, 960 k-points) to 14 min (40 atoms, 64 k-points, cell with vacuum) on 16 vCPUs (Intel Xeon), summing to 28 min.", "Together these used 14 vCPU-hours.", "These runs were for 4 cuts of its faces together."]}}